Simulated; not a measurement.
{"formula": "Pd8As", "space_group": "I4/mmm", "property": "optical response and colour of a metal", "method": {"name": "r²SCAN", "program": "dft", "known_error": "In our tests on 21 metals, its reflectance near 633 nm missed the measured one by 4 percentage points in the median, but by 19 to 28 in copper, TiN and AuAl₂, and in an earlier test by 38 in VN."}, "notes": ["The spectrum is that of independent particles, without local fields or spin–orbit coupling. The free electrons' damping isn't calculated, but taken as 0.1 eV. The transitions between bands are smeared by 0.1 eV, and their lifetimes, which would smooth peaks and dips, are left out.", "A reflectance is a flat surface's at normal incidence, and the colour is that of its mirror reflection in daylight. They and ε are means over polarisations. The film is free-standing and has that mean ε, and the sunlight is AM1.5G. The sphere is far smaller than the wavelength, and a value for a range is a mean over photon energy.", "The lowest plasmon is taken as the first energy at which ε₁ rises through zero with an ε₂ under 2, or under 5 if that zero is sharp."], "values": {"unscreened_plasma_energy_of_free_electrons_eV": 4.69, "least_unscreened_plasma_energy_over_polarisations_eV": 4.54, "polarisation_of_plasmon_and_onset": "none, as they are those of the mean ε", "lowest_plasmon_eV": null, "interband_onset_eV": null, "reflectance_percent": {"450 nm": 63, "550 nm": 69, "633 nm": 72, "650 nm": 72}, "permittivity_at_633_nm": {"ε1": -16, "ε2": 21}, "interband_ε2": {"0.5 eV": 118, "0.75 eV": 89, "1 eV": 62, "1.25 eV": 47, "1.5 eV": 35, "2 eV": 20, "3 eV": 10, "5 eV": 5.3}, "plasmonic_quality_−ε1/ε2_at_633_nm": 0.77, "colour_CIELAB": {"L*": 87, "a*": 0, "b*": 5, "C*": 5}, "sunlight_absorbed_by_an_opaque_piece_percent": 28, "daylight_through_a_10_nm_film_percent": 22, "width_of_hyperbolic_range_eV": 0.0, "absorption_of_a_small_sphere_in_water_um2_per_um3": {"400 to 700 nm": 16, "700 to 1350 nm": 2.9}, "mean_interband_ε2_from_800_to_2500_nm": 68}, "structure": {"cell": {"a": 8.219, "c": 3.98}, "sites": [["Pd", "8h", 0.3345, 0.3345, 0], ["Pd", "8i", 0.3305, 0, 0], ["As", "2a", 0, 0, 0]], "relaxed_in": "r²SCAN", "starting_structure": "a guess, made by putting other elements into a known structure and scaling its cell"}, "ground_state": {"method": "r²SCAN", "program": "dft", "energy_above_hull_meV_per_atom": 69, "magnetic_order": "none"}, "notes_on_the_results": {"notes": ["The free electrons' plasma energy is 4.69 eV (4.5 across c and 5.0 along c). The mean ε₁ first rises through zero at 7.03 eV, but with an ε₂ of 2.9 that is too damped to count as a plasmon. With such a loss a zero counts only if its width is under a fifth of its energy, and this one's width is 3.04 eV. The mean ε has no plasmon up to 24 eV.", "The mean ε₂ of the transitions between bands is already over 1 at 0.3 eV, the lowest energy that is looked at, so no onset is given.", "At 633 nm, depending on the polarisation, it reflects 73% across c and 69% along c, a contrast of 4 points.", "The absorption of a small sphere of it in water has no strong, clear peak between 0.5 and 5 eV, but rises to 94 μm² per μm³ by 5 eV. The sphere's plasmon needs ε₁ near −3.5 and a small ε₂.", "From 7.02 eV to 7.44 eV, ε₁ is negative for one polarisation and positive for another. But to count as hyperbolic it has to be larger in size than ε₂ in both, and no such range is 0.05 eV wide. Within that stretch it comes nearest at 7.28 eV, where ε is 0.19 + 3.2i across c and −0.09 + 3.1i along c."]}, "run_times": {"this_property": ["r²SCAN single point with independent-particle optics (9 atoms, 648 k-points, 164 bands, k·p interpolation between the k-points): 94 s on 4 vCPUs (AMD EPYC)."]}}